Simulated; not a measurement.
{"formula": "ZrNiRhSi2", "space_group": "I-4m2", "property": "relaxed structure and formation energy", "method": {"name": "r²SCAN", "program": "dft", "known_error": "On magnetic metals in our tests, it missed measured formation enthalpies by 0.08 eV per atom and volumes by 2% on average. Its competing phases and elements may have used any of our builds. Put on one zero, their energies agreed within 0.13 meV per atom in nine of ten, but about one magnetic run in fifty ended in another state."}, "notes": ["A learned potential took the relaxation's first steps, and DFT finished it. No distortion of lower symmetry was looked for, except any that an order of spins or orbitals brings, so the crystal may be unstable against one.", "The hull is built from a list of measured and predicted phases of these elements, in the same method. Most of those were relaxed by a learned potential and then loosely by DFT, which in a few left the potential's cell as it was.", "In our tests the cohesive energies of 22 transition metals missed by 0.4 eV per atom on average, and a compound carries its elements' errors in proportion.", "The states at the Fermi level are averaged over about 0.1 eV.", "Our list of phases has no other structure of this formula, so none was compared."], "caution": "Some of these results are doubtful; see the notes after them.", "values": {"formation_energy_eV_per_atom": -0.92, "energy_above_hull_meV_per_atom": 29, "cohesive_energy_eV_per_atom": 5.94, "band_gap_eV": 0.0, "states_at_fermi_level_per_eV_per_atom": 0.48, "unenhanced_sommerfeld_coefficient_mJ_per_K2_per_mol_of_atoms": 1.14, "density_g_per_cm3": 7.13, "volume_Å3_per_atom": 14.39, "magnetic_order": "antiferromagnetic", "kind_of_order_is_decided_in_this_method": false, "net_moment_μB_per_formula_unit": 0.0, "dimensions_of_bonding": 3, "is_polar": false, "nearest_neighbours_Å": {"Si–Si": 2.31, "Ni–Si": 2.33, "Rh–Si": 2.33, "Zr–Si": 2.92}, "neighbours": {"Zr": "8 Si at 2.92 Å, 4 Ni at 3.14 Å, 4 Rh at 3.14 Å and 4 Zr at 3.79 Å", "Ni": "4 Si at 2.33 Å, 4 Rh at 2.68 Å and 4 Zr at 3.14 Å [distorted cuboctahedron]", "Rh": "4 Si at 2.33 Å, 4 Ni at 2.68 Å and 4 Zr at 3.14 Å [distorted cuboctahedron]", "Si": "1 Si at 2.31 Å, 2 Ni at 2.33 Å, 2 Rh at 2.33 Å and 4 Zr at 2.92 Å"}, "shortest_distances_of_other_pairs_Å": {"Ni–Ni": 3.79, "Rh–Rh": 3.79}, "lowest_mixture_of_other_formulas": [{"formula": "ZrNi2Si2", "space_group": "I4/mmm", "share_of_atoms": 0.5, "formation_energy_eV_per_atom": -0.844, "structure_is_from": "the Materials Project"}, {"formula": "ZrRh2Si2", "space_group": "I4/mmm", "share_of_atoms": 0.5, "formation_energy_eV_per_atom": -1.053, "structure_is_by_analogy": true}], "energy_above_that_mixture_meV_per_atom": 29}, "structure": {"cell": {"a": 3.789, "c": 10.026}, "sites": [["Zr", "2a", 0, 0, 0], ["Ni", "2c", 0, 0.5, 0.25], ["Rh", "2d", 0, 0.5, 0.75], ["Si", "4e", 0, 0, 0.3848]], "relaxed_in": "r²SCAN", "before_relaxation": {"source": "a calculated one from the Open Quantum Materials Database", "space_group": "I-4m2", "cell": {"a": 3.808, "c": 10.096}, "sites": [["Zr", "2a", 0, 0, 0], ["Ni", "2c", 0, 0.5, 0.25], ["Rh", "2d", 0, 0.5, 0.75], ["Si", "4e", 0, 0, 0.3854]]}}, "notes_on_the_results": {"notes": ["The formation energy is relative to ω-Zr (lower in r²SCAN than its usual form), ferromagnetic fcc Ni, fcc Rh and diamond Si.", "The magnetic order is undecided, since the lowest states are too close to rank with confidence. Only some starts reach its moments, and DFT often gives such a metal moments that the real one lacks, so this one's may not be real."]}, "run_times": {"relaxation_and_ground_state": ["The learned potential PET-OMat, first guess at the structure, which DFT may not use (5 atoms): 8 s on 4 vCPUs (AMD EPYC).", "r²SCAN single point, 9 runs: from 7 s (5 atoms, 576 k-points, light settings) to 26 s (10 atoms, 256 k-points, spin-polarised, light settings) on 4 vCPUs, summing to 2.3 min.", "r²SCAN single point, 2 runs (10 atoms, spin-polarised): 14 s (288 k-points, light settings) and 22 s (600 k-points) on 16 vCPUs (AMD EPYC).", "r²SCAN relaxation, 3 runs (5 atoms): from 18 s (1,200 k-points, 4 steps) to 27 s (512 k-points, spin-polarised, 5 steps) on 4 vCPUs (AMD EPYC), summing to 68 s.", "r²SCAN single point with band energies (10 atoms, 600 k-points, bands at 274 k-points, spin-polarised): 37 s on 16 vCPUs (AMD EPYC).", "Together these used 34 vCPU-minutes."]}}